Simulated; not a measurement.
{"formula": "NbWRh6", "space_group": "P-6m2", "property": "Bader charges", "method": {"name": "r²SCAN, with Bader's analysis of the density", "program": "our DFT code", "known_error": "In our tests on over 100 crystals, our DFT code's and VASP's mean charges of an element differed by 0.01 e in the median, and by about 0.3 e at most, in perchlorates, where our DFT code's match a calculation with all the electrons."}, "notes": ["A Bader charge is not an oxidation state: in a salt it's usually smaller, and in an alloy it also counts how the atoms share the space.", "Our own script averages the atoms' charges, and gives any maximum of the density on a bond between two like atoms of a non-metal or metalloid to those atoms.", "Electrons between the atoms, as in an electride, count as an atom's unless the density has a maximum there.", "The values leave out spin–orbit coupling."], "values": {"mean_charges_e": {"Nb": 1.49, "W": 1.09, "Rh": -0.43}, "mean_basin_volumes_Å3": {"Nb": 11.8, "W": 13.3, "Rh": 14.8}}, "structure": {"cell": {"a": 5.483, "c": 4.373}, "sites": [["Nb", "1a", 0, 0, 0], ["W", "1d", "1/3", "2/3", 0.5], ["Rh", "3j", 0.5, 0.5, 0], ["Rh", "3k", 0.8308, 0.1692, 0.5]], "relaxed_in": "r²SCAN", "starting_structure": "a calculated one from the Open Quantum Materials Database"}, "ground_state": {"method": "r²SCAN", "program": "our DFT code", "energy_above_hull_meV_per_atom": 0, "magnetic_order": "none"}, "run_times": {"this_property": ["Our DFT code, r²SCAN single point with Bader charges (8 atoms, 891 k-points): 31 s on 4 vCPUs (AMD EPYC)."]}}